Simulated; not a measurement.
{"formula": "MgAg2Zn", "space_group": "Fm-3m", "property": "surface energy and work function", "of": {"face": "(1 0 0)", "terminations": ["half a plane of MgZn, with 2 Ag at 1.60 Å beneath it as cut", "half a plane of MgZn, with 2 Ag at 1.61 Å beneath it as cut"]}, "method": {"name": "r²SCAN on a slab", "program": "dft", "known_error": "In our r²SCAN tests, work functions were 0.2 eV too low on average and up to 0.7 (37 faces of 16 crystals), and five elements' mean surface energies within 21% of measurement; compounds' are untested."}, "notes": ["The surface stress is rough: in our test on one face of a metal, it went from 0.8 to 1.9 N/m with the mesh and the thickness.", "The cut leaves half of one plane on each side, and a face that ends in a whole plane can have very different values.", "The cut breaks 19.4 Ag–Zn (2.78 Å), 19.4 Mg–Ag (2.78 Å), 19.4 Mg–Zn (3.21 Å) and 9.7 Ag–Ag (3.21 Å) bonds per nm², for the two new faces together.", "The slab's two sides differ, so its energy and stress are their means, and any pair of numbers is in the order of the terminations.", "The slab is bare and stoichiometric. A learned potential (PET-OMat) chose its cut and starting positions, from which r²SCAN relaxed it, with its middle held. A reconstruction may have been missed, and no other thickness was tried."], "caution": "Some of these results are doubtful; see the notes after them.", "values": {"mean_surface_energy_J_per_m2": 1.16, "work_function_eV": [3.93, 3.9], "mean_tensile_surface_stress_averaged_over_directions_N_per_m": 1.2, "outer_atoms_move_out_from_slab_middle_A": [{"Zn": -0.27, "Mg": -0.27}, {"Mg": -0.28, "Zn": -0.27}]}, "structure": {"cell": {"a": 6.421}, "sites": [["Mg", "4a", 0, 0, 0], ["Ag", "8c", 0.25, 0.25, 0.25], ["Zn", "4b", 0.5, 0.5, 0.5]], "relaxed_in": "r²SCAN", "starting_structure": "a measured one from the Crystallography Open Database", "slab": {"atoms": 40, "thickness_A": 16.1, "surface_cell": {"a": 4.54, "b": 9.08, "gamma": 90.0}}}, "ground_state": {"method": "r²SCAN", "program": "dft", "energy_above_hull_meV_per_atom": 4, "magnetic_order": "none"}, "notes_on_the_results": {"notes": ["Relaxing moves Ag atoms by up to 1.1 Å, so the values are of a face that has rearranged, and may no longer end as it was cut.", "Another cut of this face gives 1.12 J/m², as the mean of its two sides.", "Another cut of this face gives 1.18 J/m²."]}, "run_times": {"this_property": ["The learned potential PET-OMat, first guess at the structure, which DFT may not use (4 atoms): 7 s on 4 vCPUs (AMD EPYC).", "The learned potential PET-OMat, screening and relaxations of candidate slabs, 3 runs (at most 112 atoms): from 25 s (1 face) to 79 s (8 faces) on 16 vCPUs, summing to 2.4 min.", "r²SCAN relaxation in a fixed cell, 7 runs (cell with vacuum): from 12 s (16 atoms, 64 k-points, 4 steps) to 88 s (40 atoms, 32 k-points, 6 steps) on 16 vCPUs (AMD EPYC), summing to 5.0 min.", "r²SCAN single point, 6 runs (cell with vacuum): from 27 s (20 atoms, 144 k-points) to 79 s (32 atoms, 84 k-points) on 16 vCPUs (AMD EPYC), summing to 5.3 min.", "r²SCAN single point, 6 runs: from 28 s (4 atoms, 2,592 k-points) to 1.7 min (8 atoms, 1,512 k-points) on 4 vCPUs (AMD EPYC), summing to 5.9 min.", "Together these used 3.8 vCPU-hours.", "These runs were for 7 cuts of its faces together."]}}